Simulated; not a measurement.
{"series": "Permittivity and gap: perovskite AZrO₃ with 1 In for Zr and 1 Ta for Zr in 8 formula units, in the lowest arrangement found, stress-free", "what_changes": "A", "about": "These values are gathered from the members' own records, and the series may have further members that aren't given here. A pair of members is compared in the methods that have both. The methods disagree on it if two put it in opposite orders, each by more than any stated margin, and it's otherwise too close to tell if one is within that margin. Signs are counted likewise. A percentage is null where the mean size is within the margin. Agreement between methods doesn't show that they're right.", "quantities": [{"quantity": "1000 over the mean static permittivity", "methods_and_checks": ["DFT in VASP at 0 K, in small ordered cells, from structures that the learned potential PET-MAD proposed. Each functional has its own relaxations. A ferroelectric cell's permittivity is that of one frozen domain. So a dopant or strain that makes it more polar can lower it here, and yet raise it at room temperature, by bringing the Curie point nearer. No such permittivity has a check against measurements. Of the checks against measurements that bear on such cells, r²SCAN+rVV10 passed 2 and missed 1, as the members' records say. It missed the check of changes with doping and alloying. A doped cell is one arrangement in one shape of cell, either of which can decide the sign of a change."], "members": [{"member": "Ba", "note": "As the cell repeats, its added Ta and In atoms form endless rows of sites under 4 Å apart. Its own record lists a doubt.", "r²SCAN+rVV10": 20.0, "PBEsol": 17.5, "LDA": 20.6}, {"member": "Sr", "note": "As the cell repeats, its added Ta and In atoms form endless rows of sites under 4 Å apart.", "r²SCAN+rVV10": 28.9, "PBEsol": 26.6, "LDA": 30.3}], "agreement": {"margin": 0.4, "all methods": {"on_each_member's_sign": {"agree": 2, "disagree": 0}, "on_each_pair's_order": {"agree": 1, "disagree": 0}}, "PBEsol against r²SCAN+rVV10": {"on_each_member's_sign": {"agree": 2, "disagree": 0}, "on_each_pair's_order": {"agree": 1, "disagree": 0}, "mean_difference": -2.4, "mean_absolute_difference_as_percent_of_the_mean_size": 9.8, "mean_absolute_difference_in_changes_between_members_as_percent_of_their_mean_size": 2.2}, "LDA against r²SCAN+rVV10": {"on_each_member's_sign": {"agree": 2, "disagree": 0}, "on_each_pair's_order": {"agree": 1, "disagree": 0}, "mean_difference": 1.0, "mean_absolute_difference_as_percent_of_the_mean_size": 4.1, "mean_absolute_difference_in_changes_between_members_as_percent_of_their_mean_size": 9.0}}}, {"quantity": "the permittivity between fields of ±1 MV/cm along the most polarisable axis", "methods_and_checks": ["DFT in VASP at 0 K, in small ordered cells, from structures that the learned potential PET-MAD proposed. Each functional has its own relaxations. For such cells it has no check against measurements. A doped cell is one arrangement in one shape of cell, either of which can decide the sign of a change."], "members": [{"member": "Ba", "note": "As the cell repeats, its added Ta and In atoms form endless rows of sites under 4 Å apart. Its own record lists a doubt.", "r²SCAN+rVV10": 52.5, "PBEsol": 61.2, "LDA": 51.2}, {"member": "Sr", "note": "As the cell repeats, its added Ta and In atoms form endless rows of sites under 4 Å apart.", "r²SCAN+rVV10": 36.8, "PBEsol": 41.1, "LDA": 35.8}], "agreement": {"margin": 1.5, "all methods": {"on_each_member's_sign": {"agree": 2, "disagree": 0}, "on_each_pair's_order": {"agree": 1, "disagree": 0}}, "PBEsol against r²SCAN+rVV10": {"on_each_member's_sign": {"agree": 2, "disagree": 0}, "on_each_pair's_order": {"agree": 1, "disagree": 0}, "mean_difference": 6.5, "mean_absolute_difference_as_percent_of_the_mean_size": 14.6, "mean_absolute_difference_in_changes_between_members_as_percent_of_their_mean_size": 28.0}, "LDA against r²SCAN+rVV10": {"on_each_member's_sign": {"agree": 2, "disagree": 0}, "on_each_pair's_order": {"agree": 1, "disagree": 0}, "mean_difference": -1.15, "mean_absolute_difference_as_percent_of_the_mean_size": 2.6, "mean_absolute_difference_in_changes_between_members_as_percent_of_their_mean_size": 1.9}}}, {"quantity": "the gap, in eV", "methods_and_checks": ["DFT in VASP at 0 K, in small ordered cells, from structures that the learned potential PET-MAD proposed. Each functional has its own relaxations, but for the hybrids and any G₀W₀, which are on the r²SCAN+rVV10 structures. Of the checks against measurements that bear on such cells, HSE06 passed 1 and missed none, as the members' records say. A doped cell is one arrangement in one shape of cell, either of which can decide the sign of a change."], "members": [{"member": "Ba", "note": "As the cell repeats, its added Ta and In atoms form endless rows of sites under 4 Å apart. Its own record lists a doubt.", "r²SCAN+rVV10": 3.27, "PBEsol": 2.78, "LDA": 2.71, "HSE06": 4.28, "dielectric-dependent hybrid": 4.62}, {"member": "Sr", "note": "As the cell repeats, its added Ta and In atoms form endless rows of sites under 4 Å apart.", "r²SCAN+rVV10": 3.62, "PBEsol": 3.14, "LDA": 3.09, "HSE06": 4.65, "dielectric-dependent hybrid": 5.09}], "agreement": {"margin": 0.02, "all methods": {"on_each_member's_sign": {"agree": 2, "disagree": 0}, "on_each_pair's_order": {"agree": 1, "disagree": 0}}, "PBEsol against r²SCAN+rVV10": {"on_each_member's_sign": {"agree": 2, "disagree": 0}, "on_each_pair's_order": {"agree": 1, "disagree": 0}, "mean_difference": -0.485, "mean_absolute_difference_as_percent_of_the_mean_size": 14.1, "mean_absolute_difference_in_changes_between_members_as_percent_of_their_mean_size": 2.9}, "LDA against r²SCAN+rVV10": {"on_each_member's_sign": {"agree": 2, "disagree": 0}, "on_each_pair's_order": {"agree": 1, "disagree": 0}, "mean_difference": -0.545, "mean_absolute_difference_as_percent_of_the_mean_size": 15.8, "mean_absolute_difference_in_changes_between_members_as_percent_of_their_mean_size": 8.6}, "HSE06 against r²SCAN+rVV10": {"on_each_member's_sign": {"agree": 2, "disagree": 0}, "on_each_pair's_order": {"agree": 1, "disagree": 0}, "mean_difference": 1.02, "mean_absolute_difference_as_percent_of_the_mean_size": 29.6, "mean_absolute_difference_in_changes_between_members_as_percent_of_their_mean_size": 5.7}, "dielectric-dependent hybrid against r²SCAN+rVV10": {"on_each_member's_sign": {"agree": 2, "disagree": 0}, "on_each_pair's_order": {"agree": 1, "disagree": 0}, "mean_difference": 1.41, "mean_absolute_difference_as_percent_of_the_mean_size": 40.9, "mean_absolute_difference_in_changes_between_members_as_percent_of_their_mean_size": 34.3}}}]}